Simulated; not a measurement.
{"formula": "RbHP2O6", "space_group": "C2/c", "property": "band gap", "method": {"name": "HSE06, without phonons or spin–orbit coupling, but for the values that name the coupling", "program": "dft"}, "structure": {"cell": {"a": 10.53, "b": 12.567, "c": 4.593, "beta": 105.32}, "sites": [["Rb", "4e", 0, 0.1419, 0.25], ["H", "4e", 0, 0.6532, 0.25], ["P", "8f", 0.1907, 0.4295, 0.0838], ["O", "8f", 0.0983, 0.3397, 0.9513], ["O", "8f", 0.1468, 0.4663, 0.3771], ["O", "8f", 0.1665, 0.0893, 0.8487]], "relaxed_in": "r²SCAN", "starting_structure": "a guess, made by putting other elements into another crystal's structure, and relaxing or resizing it with learned potentials"}, "values": {"band_gap_eV": 7.24, "gap_type": "direct", "valence_top_at": "Γ", "conduction_bottom_at": "Γ", "least_direct_gap_eV": 7.24, "band_gap_with_spin_orbit_eV": 7.24}, "ground_state": {"method": "r²SCAN", "program": "dft", "energy_above_hull_meV_per_atom": 0, "band_gap_eV": 6.13, "magnetic_order": "none"}, "notes_on_the_results": {"notes": ["Spin–orbit coupling doesn't change the gap in r²SCAN on this structure, and so is taken not to change HSE06's."], "on_the_method": {"known_error": "In our tests on 19 crystals other than halides to which it gave over 6 eV, HSE06 missed the measured gap, mostly an edge of absorption, by 0.65 eV on average, and was usually too narrow."}}, "run_times": {"this_property": ["HSE06 single point with band energies (20 atoms, 24 k-points, bands at 4 k-points): 10 s on 16 vCPUs (AMD EPYC).", "r²SCAN+SOC single point with band energies (20 atoms, 36 k-points, with a search for the band edges over many further k-points): 24 s on 16 vCPUs (Intel Xeon).", "Together these used 9.1 vCPU-minutes.", "Of these, the runs added for a study of the band edges with spin–orbit coupling (methods run: r²SCAN+SOC) used 6.4 vCPU-minutes.", "A calculation may also rest on runs that weren't added for it."]}}